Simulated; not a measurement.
{"formula": "Ba2Au4ZnGa3", "space_group": "P-4m2", "property": "optical response and colour of a metal", "method": {"name": "r²SCAN", "program": "dft", "known_error": "In our tests on 21 metals, its reflectance near 633 nm missed the measured one by 4 percentage points in the median, but by 19 to 28 in copper, TiN and AuAl₂, and in an earlier test by 38 in VN."}, "notes": ["The spectrum is that of independent particles, without local fields or spin–orbit coupling. The free electrons' damping isn't calculated, but taken as 0.1 eV. The transitions between bands are smeared by 0.1 eV, and their lifetimes, which would smooth peaks and dips, are left out.", "A reflectance is a flat surface's at normal incidence, and the colour is that of its mirror reflection in daylight. They and ε are means over polarisations. The film is free-standing and has that mean ε, and the sunlight is AM1.5G. The sphere is far smaller than the wavelength, and a value for a range is a mean over photon energy.", "r²SCAN puts the filled d bands of Au too high, so any transitions from them begin too low, in a true metal by some tenths of an eV.", "The lowest plasmon is taken as the first energy at which ε₁ rises through zero with an ε₂ under 2, or under 5 if that zero is sharp. The strongest peak of energy loss can lie far higher. Over 8 eV ε₁ often grazes zero, so the plasmon can be many eV wide, and another zero could have counted. Its energy hasn't been tested against measurement."], "values": {"unscreened_plasma_energy_of_free_electrons_eV": 4.28, "least_unscreened_plasma_energy_over_polarisations_eV": 4.07, "polarisation_of_plasmon_and_onset": "none, as they are those of the mean ε", "lowest_plasmon_eV": 10.54, "interband_onset_eV": null, "reflectance_percent": {"450 nm": 65, "550 nm": 65, "633 nm": 66, "650 nm": 65}, "permittivity_at_633_nm": {"ε1": -11, "ε2": 23}, "interband_ε2": {"0.5 eV": 58, "0.75 eV": 33, "1 eV": 32, "1.25 eV": 27, "1.5 eV": 29, "2 eV": 22, "3 eV": 6.4, "5 eV": 6.2}, "plasmonic_quality_−ε1/ε2_at_633_nm": 0.47, "colour_CIELAB": {"L*": 85, "a*": 0, "b*": 1, "C*": 1}, "sunlight_absorbed_by_an_opaque_piece_percent": 35, "daylight_through_a_10_nm_film_percent": 24, "width_of_hyperbolic_range_eV": 0.0, "absorption_of_a_small_sphere_in_water_um2_per_um3": {"400 to 700 nm": 21, "700 to 1350 nm": 4.9}, "mean_interband_ε2_from_800_to_2500_nm": 32}, "structure": {"cell": {"a": 4.704, "c": 10.291}, "sites": [["Ba", "2g", 0, 0.5, 0.2521], ["Au", "1a", 0, 0, 0], ["Au", "1b", 0.5, 0.5, 0], ["Au", "2g", 0, 0.5, 0.622], ["Zn", "1c", 0.5, 0.5, 0.5], ["Ga", "1d", 0, 0, 0.5], ["Ga", "2g", 0, 0.5, 0.8804]], "relaxed_in": "r²SCAN", "starting_structure": "a calculated one from the Alexandria database"}, "ground_state": {"method": "r²SCAN", "program": "dft", "energy_above_hull_meV_per_atom": 10, "magnetic_order": "none"}, "notes_on_the_results": {"notes": ["The free electrons' plasma energy is 4.28 eV (4.4 across c and 4.1 along c). The mean ε₁ first rises through zero at 4.09 eV, but with an ε₂ of 4.2 that is too damped to count as a plasmon. With such a loss a zero counts only if its width is under a fifth of its energy, and this one's width is 1.78 eV. The lowest zero that is sharp, or has little loss, is the plasmon at 10.54 eV.", "Up to 8 eV, the mean ε₂ of the transitions between bands has a local peak of 6.3 at 5.1 eV. It is already over 1 at 0.3 eV, the lowest energy that is looked at, so no onset is given. A clear window, in which it stays under 1 just above the plasmon, is looked for only where the plasmon lies under 5 eV.", "Between 0.5 and 5 eV, a small sphere of it in water absorbs with its most prominent peak at 3.56 eV, where its cross-section for each volume is 85 μm² per μm³ and ε is −3.5 + 4.2i for the polarisation that absorbs most. The sphere's plasmon needs ε₁ near −3.5 and a small ε₂.", "From 3.67 eV to 4.29 eV, ε₁ is negative for one polarisation and positive for another, and that is the widest of several such stretches. But to count as hyperbolic it has to be larger in size than ε₂ in both, and no such range is 0.05 eV wide. Within that stretch it comes nearest at 4.01 eV, where ε is −1.2 + 4.1i across c and 1.2 + 4.3i along c."]}, "run_times": {"this_property": ["r²SCAN single point with independent-particle optics (10 atoms, 294 k-points, 147-point k-mesh for the optics, 152 bands, k·p interpolation between the k-points): 1.8 min on 4 vCPUs (AMD EPYC)."]}}